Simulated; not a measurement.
{"formula": "Cs7Np3O6Cl12", "space_group": "I-43d", "property": "surface energy and work function", "of": {"face": "(1 1 0)", "termination": "Cl, with half a plane of Cs2O2 at 0.55 Å, Cl at 0.77 Å, Cl at 1.25 Å, CsNp at 1.86 Å, Cl at 1.99 Å, CsCl at 2.57 Å, Cl at 2.70 Å, CsNpO4 at 3.15 Å, Cl at 3.61 Å, CsCl at 3.73 Å, Cl at 4.31 Å, CsNp at 4.44 Å, Cl at 5.05 Å, Cl at 5.26 Å, Cl at 5.53 Å and Cs2O2 at 5.78 Å beneath it as cut"}, "method": {"name": "r²SCAN+rVV10 on a slab", "program": "dft"}, "notes": ["The cut isn't flat, but goes round some atoms.", "The cut breaks 15.3 Cs–Cl (3.49 to 4.19 Å) and 2.6 Cs–O (3.08 to 3.12 Å) bonds per nm², for the two new faces together.", "The slab is bare and stoichiometric. A learned potential (PET-OMat) chose its cut and starting positions, from which r²SCAN+rVV10 relaxed it, with its middle held.", "The values leave out spin–orbit coupling.", "The remaining notes are on the crystal's structure and ground state.", "A partly filled 5f shell has several states in r²SCAN, and a calculation can end in one that is up to 0.1 eV per atom above the lowest, with another gap and another ranking of the magnetic orders.", "The ground state's moments on neptunium are the spins alone, without the orbital moments that spin–orbit coupling brings. The real moments on neptunium, and their order, may be quite different, or they may vanish.", "r²SCAN+rVV10 can give a metal moments that are too large, or that the real one lacks, and can choose the wrong order."], "caution": "Some of these results are doubtful; see the notes after them.", "structure": {"cell": {"a": 14.884}, "sites": [["Cs", "12a", 0.375, 0, 0.25], ["Cs", "16c", 0.1001, 0.1001, 0.1001], ["Np", "12b", 0.875, 0, 0.25], ["O", "24d", 0.7556, 0, 0.25], ["Cl", "48e", 0.0602, 0.4202, 0.8709]], "relaxed_in": "r²SCAN+rVV10", "starting_structure": "a calculated one from the Materials Project", "slab": {"atoms": 56, "thickness_A": 10.5, "surface_cell": {"a": 12.89, "b": 12.89, "gamma": 109.6}}}, "values": {"surface_energy_J_per_m2": null, "work_function_eV": null}, "ground_state": {"method": "r²SCAN+rVV10", "program": "dft", "energy_above_hull_meV_per_atom": 0, "magnetic_order": "ferromagnetic", "kind_of_order_is_decided_in_this_method": false}, "notes_on_the_results": {"notes": ["More than 3.5 Å below the face, neighbouring atoms move 0.6 Å against each other as the slab relaxes, so it may no longer be a piece of this crystal. So its figures are unreliable, and none is given as a value.", "The remaining notes are on the crystal's structure and ground state.", "The magnetic order is undecided, since the lowest states are too close to rank with confidence.", "A distortion to a lower symmetry shifts atoms by up to 0.05 Å, which is averaged out in the structure that is given.", "The ground state's Fermi level lies less than 0.1 eV above a gap of about 0.6 eV, with 2 electrons between them for every 56 atoms, and about 0.1 eV below a gap of about 0.3 eV, with 6 holes between them for every 56 atoms. r²SCAN puts the filled 5f levels of neptunium too high and the empty ones too low, which can close a gap, and then makes its magnetic order unreliable. Such salts are usually insulators, so the real crystal may well have a gap."], "on_the_method": {"known_error": "None applies, since it gives no value."}}, "run_times": {"this_property": ["The learned potential PET-OMat, first guess at the structure, which DFT may not use (56 atoms): 10 s on 4 vCPUs (AMD EPYC).", "The learned potential PET-OMat, screening and relaxations of candidate slabs, 6 runs: from 11 s (at most 96 atoms) to 14 min (at most 171 atoms, 6 faces) on 16 vCPUs, summing to 29 min.", "r²SCAN+rVV10 relaxation in a fixed cell (56 atoms, 9 k-points, spin-polarised, cell with vacuum, 12 steps): 2.2 h on 16 vCPUs (AMD EPYC).", "r²SCAN+rVV10 single point, with its SCF unconverged (56 atoms, 25 k-points, spin-polarised, cell with vacuum): 77 min on 32 vCPUs (Intel Xeon).", "r²SCAN+rVV10 single point, 2 runs (56 atoms, spin-polarised): 2.4 h (175 k-points) and 2.6 h (25 k-points, cell with vacuum) on 32 vCPUs.", "r²SCAN+rVV10 relaxation in a fixed cell, with its SCF unconverged, 5 runs (112 atoms, spin-polarised, cell with vacuum): from 43 min to 3.2 h (both of those: 9 k-points) on 32 vCPUs, summing to 10 h.", "r²SCAN+rVV10 relaxation in a fixed cell, out of memory, 5 runs (112 atoms, spin-polarised, cell with vacuum): from 5 s (6 k-points) to 29 s (9 k-points) on 32 vCPUs (Intel Xeon), summing to 53 s.", "r²SCAN+rVV10 relaxation in a fixed cell, unfinished, 2 runs (112 atoms, 6 k-points, spin-polarised, cell with vacuum): 8.9 to 9.2 h each on 32 vCPUs (Intel Xeon).", "Together these used 1154 vCPU-hours.", "These runs were for 5 cuts of its faces together."]}}